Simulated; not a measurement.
{"formula": "Mg5RhCu", "space_group": "Cmcm", "property": "orbital make-up of the electronic states", "method": {"name": "r²SCAN, with Löwdin's projections of the states", "program": "our DFT code", "known_error": "In our tests on 61 crystals, our DFT code and VASP agreed within 0.05 eV on a centre and 1 point on a share nine times in ten, but another choice of orbitals often changes a share by 10 to 60% of itself, and typically moves a centre by 0.1 eV, or by 0.3 for an early metal's d and 0.7 for a metal's p."}, "notes": ["Our DFT code projects the states on free atoms' orbitals, made orthogonal by Löwdin's method, and our own script averages over energy, so counts and shares are approximate.", "A shell's centre is the mean energy of the middle 80% of its filled states, over all its element's atoms, and its marks are the means around their 10% and 90% points. Its count includes its share of the bonds, so a formally empty shell has one too.", "Energies are from the Fermi level, and states are counted down to −12 eV. A shell may have gaps between its marks, so its centre is a mean and needn't be a level. Weight in a distant band can pull a mark far out, and the centre too.", "Densities of states are of both spins, and are converged to about 5%, except beside narrow peaks and in dips. Those at the Fermi level are averaged over about 0.1 eV, so beside a steep edge they take in its tail."], "caution": "Some of these results are doubtful; see the notes after them.", "structure": {"cell": {"a": 7.222, "b": 6.115, "c": 11.787}, "sites": [["Mg", "4c", 0, 0.0215, 0.25], ["Mg", "16h", 0.2132, 0.3247, 0.1103], ["Rh", "4a", 0, 0, 0], ["Cu", "4c", 0, 0.5867, 0.25]], "relaxed_in": "r²SCAN", "starting_structure": "a calculated one from the Alexandria database"}, "values": {"filled_shells": {"Rh 4d": {"electrons_per_atom": 9.0, "centre_eV": -2.08, "lower_mark_eV": -3.0, "upper_mark_eV": -1.2}, "Cu 3d": {"electrons_per_atom": 9.9, "centre_eV": -3.0, "lower_mark_eV": -3.4, "upper_mark_eV": -2.5}}, "states_at_the_fermi_level_per_eV_per_atom": 0.34, "mean_states_per_eV_per_atom_in_ranges_from_the_fermi_level": {"−1.5 to 0 eV": 0.41, "−0.3 to 0 eV": 0.37, "0 to 0.3 eV": 0.35, "0 to 1.5 eV": 0.35}, "shares_at_the_fermi_level_percent": {"Rh 4d": 16, "Cu 3d": 2, "the rest": 83}, "states_at_the_fermi_level_per_eV_per_atom_of_its_element": {"Rh 4d": 0.37, "Cu 3d": 0.042}}, "ground_state": {"method": "r²SCAN", "program": "our DFT code", "energy_above_hull_meV_per_atom": 128, "magnetic_order": "none"}, "notes_on_the_results": {"notes": ["Within 1.5 eV of the Fermi level the density of states, per eV and atom and averaged over about 0.1 eV, is highest (0.67) at the lower end of that range. Within 1.5 eV of the Fermi level it is lowest (0.31) at the upper end of that range.", "The rest of the states lies in shells that aren't named, such as most elements' outer s, or in no orbital, as between the atoms. At the Fermi level it is so large that the named shells are a poor description. Most metals' empty p shells aren't projected on, so their neighbours' counts and shares take in part of that weight.", "The remaining notes are on the crystal's structure and ground state.", "Started from a learned potential's guess instead, DFT relaxes the crystal into another form, with space group P4/mmm and 18.89 Å³ per atom, which is 12 meV per atom lower, and which the energy above the hull doesn't count."]}, "run_times": {"this_property": ["Our DFT code, r²SCAN single point with density of states (14 atoms, 192 k-points, 1,176-point k-mesh for the density of states): 43 s on 16 vCPUs (Intel Xeon)."]}}